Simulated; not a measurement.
{"formula": "Cd", "space_group": "P6_3/mmc", "property": "relaxed structure and ground state", "method": {"name": "PBEsol", "program": "dft", "in_general": "The crystal is relaxed with density functional theory in a plane-wave PAW code, using PBEsol, a GGA functional, with spin. DFT starts from a learned potential's guess (PET-MAD or PET-OMat) where that lies near the starting structure, and from the starting structure too where the guess goes far. A few collinear magnetic orders are tried wherever a moment survives, and the relaxation keeps the starting symmetry unless such an order lowers it. All this is at 0 K, for perfectly ordered crystals, without zero-point energy, spin–orbit coupling, a Hubbard U or long-range dispersion forces."}, "values": {"volume_Å3_per_atom": 20.9, "density_g_per_cm3": 8.93, "formation_energy_eV_per_atom": 0.0, "band_gap_eV": 0.0, "magnetic_order": "none"}, "structure": {"cell": {"a": 2.967, "c": 5.483}, "sites": [["Cd", "2c", "1/3", "2/3", 0.25]], "relaxed_in": "PBEsol", "starting_structure": "a measured one from the Crystallography Open Database", "before_relaxation": {"space_group": "P6_3/mmc", "cell": {"a": 2.979, "c": 5.618}, "sites": [["Cd", "2c", "1/3", "2/3", 0.25]]}}, "measured": ["Measured at an unlisted temperature: a = 2.979 Å and c = 5.618 Å (Wyckoff, Crystal Structures, volume 1, 1963; COD 9008490). The relaxed volume is 3.2% smaller."], "notes_on_the_results": {"notes": ["Relaxed Cd: space group P6_3/mmc, 2 atoms in the primitive cell, 20.90 Å³ per atom, 8.93 g/cm³", "Neighbours: Cd has 12 Cd (6 at 2.97 and 6 at 3.23 Å) [anticuboctahedron].", "Formation energy: 0.000 eV per atom, from hcp Cd (space group P6_3/mmc).", "Magnetism: no moments. No lower state came from starting with parallel spins.", "Band gap (PBEsol): none, so it is a metal. The density of states at the Fermi level, averaged over about 0.1 eV, is 0.23 per eV per atom."]}, "run_times": {"this_calculation": ["PBEsol single point, 3 runs (2 atoms): from 1 s (256 k-points, spin-polarised) to 3 s (1,568 k-points, spin-polarised, light settings) on 4 vCPUs (AMD EPYC), summing to 5 s.", "PBEsol relaxation, 3 runs (2 atoms): from 7 s (2,890 k-points, 6 steps) to 23 s (2,601 k-points, 11 steps) on 4 vCPUs, summing to 49 s.", "PBEsol single point with band energies (2 atoms, 1,183 k-points, bands at 372 k-points): 2 s on 4 vCPUs (AMD EPYC).", "Together these used 3.7 vCPU-minutes."]}}